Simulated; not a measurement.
{"material": "monolayer HfS₂ on MoSi₂(110)", "family": "contacts to monolayer semiconductors", "design": {"channel": "HfS2", "contact": "MoSi2", "face": null}, "system": "monolayer HfS₂ on MoSi₂(110)", "channel": "HfS₂", "contact": "MoSi₂", "contact_structure": "C11b", "contact_face": "(110)", "method": "One unstrained sheet on a slab of the contact, relaxed in r²SCAN+rVV10 by our DFT code, with 0.1 eV of Gaussian smearing, from a structure that the learned potential PET-MAD had chosen and relaxed. The free sheet's HSE06 band edges, with spin–orbit shifts from r²SCAN in VASP, are placed by the electrostatic potential at the sheet's innermost atoms. The values are the cells' weighted mean.", "check_against_measurements": {"summary": "Against published spectra of 18 monolayers on clean conductors (such as those of Bruix et al.), hole barriers were 0.20 eV off (root mean square, and 0.64 at worst), and the change from one channel to another 0.13 eV off, while three monolayer transistors' electron barriers (Xing et al. and Liu et al.) were 0.16 to 0.63 eV under the calculated ones. The change from one contact to another is much less sure: in those spectra it was 0.23 eV off, no better than predicting no change (0.20), and in devices, mostly of thicker flakes that were calculated as one sheet, it was 0.34 eV off against 0.42, a gain that rests on one laboratory's series, with only 5 of 14 large calculated changes measured at half their size or more. One more measured contact gave no result, as its relaxation didn't settle. A later comparison, with one spectrum each of MoSSe, WSSe, PtTe₂, phosphorene, arsenene and PbI₂ (such as that of Sakano et al.), was worse: their hole barriers were 0.38 eV off (0.73 for phosphorene), and a change of channel 0.41 eV, against 0.73 for predicting none. Beyond those, only the dichalcogenides of Mo and W, PtSe₂, InSe and GaSe were compared. The other properties, the metallic compounds and most of the other contacts weren't.", "properties": {"electron barrier": {"bar": "missed, with an error of 0.23 eV in a change of contact in spectra, against 0.20 for predicting no change, though it met the bar in devices and, over all the spectra, for a change of channel", "least_change_taken_as_resolved": "0.45 eV"}, "hole barrier": {"bar": "missed, with an error of 0.23 eV in a change of contact in spectra, against 0.20 for predicting no change, though it met the bar in devices and, over all the spectra, for a change of channel", "least_change_taken_as_resolved": "0.45 eV"}}, "failed": {"a barrier's change between two contacts, against spectra": "an error in a change of 0.23 eV, against a bar of 0.40 and 0.20 for predicting no change, though it beat that against devices"}}, "limits": "This is an ideal, clean and static contact to an undoped sheet, unlike a metal that is evaporated straight onto one. The free sheet's edges are moved rigidly, which leaves out the contact's screening of the gap and the mixing of their states. Barriers read from transistors can be far lower. Only pure Fe, Co and Ni have spin, and no charge density wave is looked for, though a contact's free top layer can relax into one. The sheet can shift one thin slab's work function by up to about 0.3 eV.", "caution": "Some of these results are doubtful; see the notes after them.", "definitions": "The electron barrier is the sheet's conduction edge less the Fermi level, and the hole barrier the Fermi level less its valence edge. The spacing is between the two facing planes of atoms. The work of separation parts the two without letting either relax.", "free_sheet": {"structure": "1T", "lattice_A": [3.633, 3.633], "ionisation_energy_eV": 6.946, "electron_affinity_eV": 4.893}, "values": {"electron_barrier_eV": 0.282, "hole_barrier_eV": 1.771, "work_function_of_slab_underside_eV": 4.169, "vacuum_level_change_on_adding_sheet_eV": 0.882, "rigid_work_of_separation_J_per_m2": 0.767, "spacing_between_outer_planes_A": 2.794}, "cells": [{"contact_thickness": "4 planes", "contact_strains": [-0.0316, -0.034], "area_A2": 148.61, "weight": 0.5, "values": {"electron_barrier_eV": 0.282, "hole_barrier_eV": 1.771, "work_function_of_slab_underside_eV": 4.188, "vacuum_level_change_on_adding_sheet_eV": 0.863, "rigid_work_of_separation_J_per_m2": 0.762, "spacing_between_outer_planes_A": 2.797}, "largest_force_eV_per_A": 0.038, "structure_from_learned_potential": {"cell_A": [[-3.633, 12.586, 0.0], [-9.083, -9.439, 0.0], [0.0, 0.0, 26.579]], "symbols": ["Hf", "S", "S", "Hf", "S", "S", "Hf", "S", "S", "Hf", "S", "S", "Hf", "S", "S", "Hf", "S", "S", "Hf", "S", "S", "Hf", "S", "S", "Hf", "S", "S", "Hf", "S", "S", "Hf", "S", "S", "Hf", "S", "S", "Hf", "S", "S", "Mo", "Mo", "Mo", "Mo", "Mo", "Mo", "Mo", "Mo", "Mo", "Si", "Si", "Si", "Si", "Si", "Si", "Si", "Si", "Si", "Si", "Si", "Si", "Si", "Si", "Si", "Si", "Si", "Si", "Mo", "Mo", "Mo", "Mo", "Mo", "Mo", "Mo", "Mo", "Mo", "Si", "Si", "Si", "Si", "Si", "Si", "Si", "Si", "Si", "Si", "Si", "Si", "Si", "Si", "Si", "Si", "Si", "Si", "Mo", "Mo", "Mo", "Mo", "Mo", "Mo", "Mo", "Mo", "Mo", "Si", "Si", "Si", "Si", "Si", "Si", "Si", "Si", "Si", "Si", "Si", "Si", "Si", "Si", "Si", "Si", "Si", "Si", "Mo", "Mo", "Mo", "Mo", "Mo", "Mo", "Mo", "Mo", "Mo", "Si", "Si", "Si", "Si", "Si", "Si", "Si", "Si", "Si", "Si", "Si", "Si", "Si", "Si", "Si", "Si", "Si", "Si"], "positions_A": [[-16.08, -5.02, 17.915], [-15.958, -2.888, 19.253], [-14.235, -4.042, 16.353], [-17.833, -1.828, 17.93], [-17.745, 0.162, 19.488], [-15.965, -0.67, 16.373], [-19.631, 1.258, 18.188], [-19.638, 3.378, 19.578], [-17.836, 2.272, 16.672], [-14.152, -1.87, 17.804], [-14.16, 0.105, 19.376], [-12.209, -0.831, 16.389], [-15.974, 1.303, 18.072], [-16.05, 3.361, 19.536], [-14.115, 2.378, 16.629], [-17.868, 4.383, 18.064], [-17.887, 6.56, 19.365], [-16.045, 5.317, 16.552], [-12.326, 1.256, 18.077], [-12.377, 3.314, 19.571], [-10.538, 2.326, 16.687], [-14.194, 4.395, 18.161], [-14.282, 6.542, 19.496], [-12.381, 5.437, 16.708], [-16.04, 7.482, 17.924], [-16.063, 9.617, 19.278], [-14.123, 8.451, 16.502], [-8.758, 1.234, 18.149], [-8.684, 3.401, 19.493], [-7.034, 2.261, 16.547], [-10.58, 4.412, 18.162], [-10.462, 6.551, 19.504], [-8.894, 5.495, 16.476], [-12.363, 7.53, 18.158], [-12.424, 9.641, 19.544], [-10.634, 8.669, 16.64], [-14.147, 10.644, 17.98], [-14.216, 12.693, 19.496], [-12.299, 11.74, 16.66], [-2.457, 8.41, 13.85], [-5.435, 5.249, 13.841], [-1.21, 4.241, 13.824], [-8.446, 2.092, 13.806], [-4.212, 1.069, 13.814], [-0.019, -0.005, 13.778], [-7.269, -2.097, 13.776], [-3.05, -3.183, 13.851], [-6.034, -6.326, 13.824], [-4.276, 10.162, 13.831], [-7.283, 6.967, 13.802], [-3.027, 5.983, 13.813], [-10.317, 3.834, 13.832], [-6.037, 2.81, 13.82], [-1.793, 1.788, 13.815], [-9.105, -0.325, 13.887], [-4.857, -1.39, 13.878], [-7.872, -4.538, 13.84], [-2.437, -0.717, 13.847], [-5.469, -3.873, 13.823], [-4.85, 7.688, 13.799], [-8.459, -6.999, 13.923], [-7.848, 4.512, 13.834], [-3.605, 3.515, 13.822], [-10.878, 1.405, 13.853], [-6.631, 0.334, 13.826], [-9.668, -2.759, 13.843], [-9.991, 0.524, 11.574], [-3.936, 6.817, 11.574], [-8.78, -3.671, 11.574], [-6.964, 3.671, 11.574], [-2.725, 2.622, 11.574], [-11.202, 4.72, 11.574], [-5.753, -0.524, 11.574], [-1.514, -1.573, 11.574], [-8.175, 7.866, 11.574], [-11.818, 2.282, 11.588], [-5.763, 8.575, 11.588], [-10.607, -1.913, 11.588], [-8.791, 5.429, 11.588], [-4.552, 4.38, 11.588], [-9.396, -6.108, 11.588], [-7.58, 1.234, 11.588], [-3.341, 0.185, 11.588], [-6.369, -2.962, 11.588], [-0.898, 0.864, 11.588], [-3.926, -2.282, 11.588], [-3.32, 9.255, 11.588], [-6.953, -5.429, 11.588], [-6.348, 6.108, 11.588], [-2.109, 5.059, 11.588], [-9.376, 2.962, 11.588], [-5.137, 1.913, 11.588], [-8.164, -1.234, 11.588], [-8.478, 2.098, 9.305], [-2.422, 8.391, 9.305], [-7.266, -2.098, 9.305], [-5.45, 5.244, 9.305], [-1.211, 4.195, 9.305], [-6.055, -6.293, 9.305], [-4.239, 1.049, 9.305], [0.0, 0.0, 9.305], [-3.028, -3.146, 9.305], [-10.305, 3.856, 9.276], [-4.249, 10.149, 9.276], [-9.094, -0.34, 9.276], [-7.277, 7.002, 9.276], [-3.038, 5.953, 9.276], [-7.882, -4.535, 9.276], [-6.066, 2.807, 9.276], [-1.827, 1.758, 9.276], [-4.855, -1.388, 9.276], [-8.467, -7.002, 9.276], [-2.412, -0.709, 9.276], [-10.889, 1.388, 9.276], [-5.44, -3.856, 9.276], [-4.834, 7.681, 9.276], [-9.678, -2.807, 9.276], [-7.862, 4.535, 9.276], [-3.623, 3.486, 9.276], [-6.65, 0.34, 9.276], [-6.964, 3.671, 7.087], [-9.991, 0.524, 7.087], [-5.753, -0.524, 7.087], [-3.936, 6.817, 7.087], [-8.78, -3.671, 7.087], [-4.542, -4.72, 7.087], [-2.725, 2.622, 7.087], [-7.569, -7.866, 7.087], [-1.514, -1.573, 7.087], [-8.791, 5.429, 7.0], [-11.818, 2.282, 7.0], [-7.58, 1.234, 7.0], [-5.763, 8.575, 7.0], [-10.607, -1.913, 7.0], [-6.369, -2.962, 7.0], [-4.552, 4.38, 7.0], [-9.396, -6.108, 7.0], [-3.341, 0.185, 7.0], [-6.953, -5.429, 7.0], [-0.898, 0.864, 7.0], [-9.376, 2.962, 7.0], [-3.926, -2.282, 7.0], [-3.32, 9.255, 7.0], [-8.164, -1.234, 7.0], [-6.348, 6.108, 7.0], [-2.109, 5.059, 7.0], [-5.137, 1.913, 7.0]]}, "structure_after_dft": {"cell_A": [[-3.633, 12.586, 0.0], [-9.083, -9.439, 0.0], [0.0, 0.0, 26.579]], "symbols": ["Hf", "S", "S", "Hf", "S", "S", "Hf", "S", "S", "Hf", "S", "S", "Hf", "S", "S", "Hf", "S", "S", "Hf", "S", "S", "Hf", "S", "S", "Hf", "S", "S", "Hf", "S", "S", "Hf", "S", "S", "Hf", "S", "S", "Hf", "S", "S", "Mo", "Mo", "Mo", "Mo", "Mo", "Mo", "Mo", "Mo", "Mo", "Si", "Si", "Si", "Si", "Si", "Si", "Si", "Si", "Si", "Si", "Si", "Si", "Si", "Si", "Si", "Si", "Si", "Si", "Mo", "Mo", "Mo", "Mo", "Mo", "Mo", "Mo", "Mo", "Mo", "Si", "Si", "Si", "Si", "Si", "Si", "Si", "Si", "Si", "Si", "Si", "Si", "Si", "Si", "Si", "Si", "Si", "Si", "Mo", "Mo", "Mo", "Mo", "Mo", "Mo", "Mo", "Mo", "Mo", "Si", "Si", "Si", "Si", "Si", "Si", "Si", "Si", "Si", "Si", "Si", "Si", "Si", "Si", "Si", "Si", "Si", "Si", "Mo", "Mo", "Mo", "Mo", "Mo", "Mo", "Mo", "Mo", "Mo", "Si", "Si", "Si", "Si", "Si", "Si", "Si", "Si", "Si", "Si", "Si", "Si", "Si", "Si", "Si", "Si", "Si", "Si"], "positions_A": [[-16.135, -5.052, 17.939], [-16.018, -2.942, 19.321], [-14.289, -4.051, 16.418], [-17.864, -1.856, 18.006], [-17.81, 0.134, 19.576], [-16.014, -0.713, 16.482], [-19.675, 1.224, 18.277], [-19.712, 3.352, 19.642], [-17.885, 2.243, 16.773], [-14.208, -1.906, 17.901], [-14.212, 0.082, 19.462], [-12.309, -0.846, 16.47], [-16.019, 1.286, 18.157], [-16.103, 3.35, 19.619], [-14.197, 2.348, 16.714], [-17.924, 4.371, 18.143], [-17.944, 6.55, 19.41], [-16.129, 5.271, 16.604], [-12.398, 1.229, 18.146], [-12.427, 3.305, 19.62], [-10.611, 2.285, 16.731], [-14.252, 4.368, 18.213], [-14.332, 6.518, 19.528], [-12.435, 5.402, 16.737], [-16.084, 7.453, 17.96], [-16.095, 9.58, 19.326], [-14.18, 8.399, 16.506], [-8.833, 1.202, 18.212], [-8.75, 3.38, 19.53], [-7.107, 2.212, 16.608], [-10.635, 4.39, 18.195], [-10.538, 6.518, 19.546], [-8.949, 5.502, 16.515], [-12.413, 7.498, 18.175], [-12.505, 9.604, 19.569], [-10.666, 8.661, 16.706], [-14.22, 10.591, 17.969], [-14.274, 12.651, 19.529], [-12.341, 11.712, 16.707], [-2.458, 8.405, 13.844], [-5.435, 5.252, 13.844], [-1.215, 4.25, 13.819], [-8.444, 2.098, 13.798], [-4.208, 1.08, 13.817], [-0.014, -0.006, 13.767], [-7.273, -2.108, 13.781], [-3.047, -3.182, 13.846], [-6.022, -6.325, 13.826], [-4.275, 10.159, 13.798], [-7.28, 6.978, 13.776], [-3.031, 5.982, 13.788], [-10.317, 3.832, 13.802], [-6.043, 2.806, 13.799], [-1.78, 1.798, 13.8], [-9.104, -0.329, 13.874], [-4.858, -1.373, 13.863], [-7.871, -4.55, 13.825], [-2.428, -0.722, 13.833], [-5.464, -3.88, 13.807], [-4.849, 7.687, 13.76], [-8.457, -7.01, 13.948], [-7.84, 4.516, 13.796], [-3.598, 3.514, 13.779], [-10.873, 1.4, 13.836], [-6.63, 0.332, 13.804], [-9.677, -2.765, 13.793], [-9.991, 0.524, 11.554], [-3.936, 6.817, 11.554], [-8.78, -3.671, 11.554], [-6.964, 3.671, 11.554], [-2.725, 2.622, 11.554], [-11.202, 4.72, 11.554], [-5.753, -0.524, 11.554], [-1.514, -1.573, 11.554], [-8.175, 7.866, 11.554], [-11.818, 2.282, 11.571], [-5.763, 8.575, 11.571], [-10.607, -1.913, 11.571], [-8.791, 5.429, 11.571], [-4.552, 4.38, 11.571], [-9.396, -6.108, 11.571], [-7.58, 1.234, 11.571], [-3.341, 0.185, 11.571], [-6.369, -2.962, 11.571], [-0.898, 0.864, 11.571], [-3.926, -2.282, 11.571], [-3.32, 9.255, 11.571], [-6.953, -5.429, 11.571], [-6.348, 6.108, 11.571], [-2.109, 5.059, 11.571], [-9.376, 2.962, 11.571], [-5.137, 1.913, 11.571], [-8.164, -1.234, 11.571], [-8.478, 2.098, 9.298], [-2.422, 8.391, 9.298], [-7.266, -2.098, 9.298], [-5.45, 5.244, 9.298], [-1.211, 4.195, 9.298], [-6.055, -6.293, 9.298], [-4.239, 1.049, 9.298], [0.0, 0.0, 9.298], [-3.028, -3.146, 9.298], [-10.305, 3.856, 9.254], [-4.249, 10.149, 9.254], [-9.094, -0.34, 9.254], [-7.277, 7.002, 9.254], [-3.038, 5.953, 9.254], [-7.882, -4.535, 9.254], [-6.066, 2.807, 9.254], [-1.827, 1.758, 9.254], [-4.855, -1.388, 9.254], [-8.467, -7.002, 9.254], [-2.412, -0.709, 9.254], [-10.889, 1.388, 9.254], [-5.44, -3.856, 9.254], [-4.834, 7.681, 9.254], [-9.678, -2.807, 9.254], [-7.862, 4.535, 9.254], [-3.623, 3.486, 9.254], [-6.65, 0.34, 9.254], [-6.964, 3.671, 7.062], [-9.991, 0.524, 7.062], [-5.753, -0.524, 7.062], [-3.936, 6.817, 7.062], [-8.78, -3.671, 7.062], [-4.542, -4.72, 7.062], [-2.725, 2.622, 7.062], [-7.569, -7.866, 7.062], [-1.514, -1.573, 7.062], [-8.791, 5.429, 6.992], [-11.818, 2.282, 6.992], [-7.58, 1.234, 6.992], [-5.763, 8.575, 6.992], [-10.607, -1.913, 6.992], [-6.369, -2.962, 6.992], [-4.552, 4.38, 6.992], [-9.396, -6.108, 6.992], [-3.341, 0.185, 6.992], [-6.953, -5.429, 6.992], [-0.898, 0.864, 6.992], [-9.376, 2.962, 6.992], [-3.926, -2.282, 6.992], [-3.32, 9.255, 6.992], [-8.164, -1.234, 6.992], [-6.348, 6.108, 6.992], [-2.109, 5.059, 6.992], [-5.137, 1.913, 6.992]]}}, {"contact_thickness": "5 planes", "contact_strains": [-0.0316, -0.034], "area_A2": 148.61, "weight": 0.5, "values": {"electron_barrier_eV": 0.282, "hole_barrier_eV": 1.771, "work_function_of_slab_underside_eV": 4.151, "vacuum_level_change_on_adding_sheet_eV": 0.901, "rigid_work_of_separation_J_per_m2": 0.771, "spacing_between_outer_planes_A": 2.791}, "largest_force_eV_per_A": 0.013, "structure_from_learned_potential": {"cell_A": [[-3.633, 12.586, 0.0], [-9.083, -9.439, 0.0], [0.0, 0.0, 28.918]], "symbols": ["Hf", "S", "S", "Hf", "S", "S", "Hf", "S", "S", "Hf", "S", "S", "Hf", "S", "S", "Hf", "S", "S", "Hf", "S", "S", "Hf", "S", "S", "Hf", "S", "S", "Hf", "S", "S", "Hf", "S", "S", "Hf", "S", "S", "Hf", "S", "S", "Mo", "Mo", "Mo", "Mo", "Mo", "Mo", "Mo", "Mo", "Mo", "Si", "Si", "Si", "Si", "Si", "Si", "Si", "Si", "Si", "Si", "Si", "Si", "Si", "Si", "Si", "Si", "Si", "Si", "Mo", "Mo", "Mo", "Mo", "Mo", "Mo", "Mo", "Mo", "Mo", "Si", "Si", "Si", "Si", "Si", "Si", "Si", "Si", "Si", "Si", "Si", "Si", "Si", "Si", "Si", "Si", "Si", "Si", "Mo", "Mo", "Mo", "Mo", "Mo", "Mo", "Mo", "Mo", "Mo", "Si", "Si", "Si", "Si", "Si", "Si", "Si", "Si", "Si", "Si", "Si", "Si", "Si", "Si", "Si", "Si", "Si", "Si", "Mo", "Mo", "Mo", "Mo", "Mo", "Mo", "Mo", "Mo", "Mo", "Si", "Si", "Si", "Si", "Si", "Si", "Si", "Si", "Si", "Si", "Si", "Si", "Si", "Si", "Si", "Si", "Si", "Si", "Mo", "Mo", "Mo", "Mo", "Mo", "Mo", "Mo", "Mo", "Mo", "Si", "Si", "Si", "Si", "Si", "Si", "Si", "Si", "Si", "Si", "Si", "Si", "Si", "Si", "Si", "Si", "Si", "Si"], "positions_A": [[-12.217, -0.762, 20.456], [-12.241, 1.425, 21.744], [-10.411, 0.177, 18.931], [-14.076, 2.395, 20.275], [-13.965, 4.551, 21.587], [-12.281, 3.359, 18.663], [-15.845, 5.598, 20.259], [-15.73, 7.615, 21.774], [-14.006, 6.736, 18.666], [-10.416, 2.334, 20.26], [-10.446, 4.481, 21.592], [-8.507, 3.288, 18.819], [-12.183, 5.544, 20.106], [-12.151, 7.554, 21.627], [-10.234, 6.56, 18.669], [-13.967, 8.737, 20.324], [-14.009, 10.75, 21.854], [-12.094, 9.837, 18.867], [-8.524, 5.48, 20.284], [-8.602, 7.54, 21.777], [-6.678, 6.581, 18.959], [-10.311, 8.68, 20.312], [-10.373, 10.708, 21.851], [-8.478, 9.758, 18.97], [-12.186, 11.836, 20.476], [-12.272, 13.973, 21.822], [-10.377, 12.875, 19.024], [-4.912, 5.547, 20.478], [-4.926, 7.634, 21.918], [-3.123, 6.606, 18.976], [-6.739, 8.66, 20.472], [-6.7, 10.815, 21.836], [-4.973, 9.681, 18.941], [-8.572, 11.836, 20.479], [-8.475, 13.978, 21.825], [-6.894, 12.909, 18.818], [-10.368, 14.963, 20.47], [-10.422, 17.081, 21.843], [-8.631, 16.098, 18.946], [-2.41, 8.397, 16.086], [-5.45, 5.244, 16.069], [-1.224, 4.162, 16.144], [-8.471, 2.142, 16.11], [-4.214, 1.018, 16.104], [0.026, 0.009, 16.138], [-7.298, -2.106, 16.093], [-3.014, -3.146, 16.075], [-6.078, -6.271, 16.14], [-4.232, 10.152, 16.144], [-7.283, 7.023, 16.182], [-3.048, 5.944, 16.181], [-10.282, 3.885, 16.109], [-6.051, 2.804, 16.135], [-1.83, 1.725, 16.103], [-9.075, -0.31, 16.126], [-4.876, -1.4, 16.137], [-7.905, -4.524, 16.122], [-2.394, -0.732, 16.154], [-5.433, -3.834, 16.147], [-4.826, 7.68, 16.132], [-8.473, -6.995, 16.103], [-7.844, 4.582, 16.151], [-3.644, 3.467, 16.134], [-10.871, 1.405, 16.135], [-6.644, 0.341, 16.242], [-9.712, -2.816, 16.137], [-9.991, 0.524, 13.859], [-3.936, 6.817, 13.859], [-8.78, -3.671, 13.859], [-6.964, 3.671, 13.859], [-2.725, 2.622, 13.859], [-11.202, 4.72, 13.859], [-5.753, -0.524, 13.859], [-1.514, -1.573, 13.859], [-8.175, 7.866, 13.859], [-11.818, 2.282, 13.887], [-5.763, 8.575, 13.887], [-10.607, -1.913, 13.887], [-8.791, 5.429, 13.887], [-4.552, 4.38, 13.887], [-9.396, -6.108, 13.887], [-7.58, 1.234, 13.887], [-3.341, 0.185, 13.887], [-6.369, -2.962, 13.887], [-0.898, 0.864, 13.887], [-3.926, -2.282, 13.887], [-3.32, 9.255, 13.887], [-6.953, -5.429, 13.887], [-6.348, 6.108, 13.887], [-2.109, 5.059, 13.887], [-9.376, 2.962, 13.887], [-5.137, 1.913, 13.887], [-8.164, -1.234, 13.887], [-8.478, 2.098, 11.596], [-2.422, 8.391, 11.596], [-7.266, -2.098, 11.596], [-5.45, 5.244, 11.596], [-1.211, 4.195, 11.596], [-6.055, -6.293, 11.596], [-4.239, 1.049, 11.596], [0.0, 0.0, 11.596], [-3.028, -3.146, 11.596], [-10.305, 3.856, 11.582], [-4.249, 10.149, 11.582], [-9.094, -0.34, 11.582], [-7.277, 7.002, 11.582], [-3.038, 5.953, 11.582], [-7.882, -4.535, 11.582], [-6.066, 2.807, 11.582], [-1.827, 1.758, 11.582], [-4.855, -1.388, 11.582], [-8.467, -7.002, 11.582], [-2.412, -0.709, 11.582], [-10.889, 1.388, 11.582], [-5.44, -3.856, 11.582], [-4.834, 7.681, 11.582], [-9.678, -2.807, 11.582], [-7.862, 4.535, 11.582], [-3.623, 3.486, 11.582], [-6.65, 0.34, 11.582], [-6.964, 3.671, 9.321], [-9.991, 0.524, 9.321], [-5.753, -0.524, 9.321], [-3.936, 6.817, 9.321], [-8.78, -3.671, 9.321], [-4.542, -4.72, 9.321], [-2.725, 2.622, 9.321], [-7.569, -7.866, 9.321], [-1.514, -1.573, 9.321], [-8.791, 5.429, 9.289], [-11.818, 2.282, 9.289], [-7.58, 1.234, 9.289], [-5.763, 8.575, 9.289], [-10.607, -1.913, 9.289], [-6.369, -2.962, 9.289], [-4.552, 4.38, 9.289], [-9.396, -6.108, 9.289], [-3.341, 0.185, 9.289], [-6.953, -5.429, 9.289], [-0.898, 0.864, 9.289], [-9.376, 2.962, 9.289], [-3.926, -2.282, 9.289], [-3.32, 9.255, 9.289], [-8.164, -1.234, 9.289], [-6.348, 6.108, 9.289], [-2.109, 5.059, 9.289], [-5.137, 1.913, 9.289], [-5.45, 5.244, 7.1], [-8.478, 2.098, 7.1], [-4.239, 1.049, 7.1], [-2.422, 8.391, 7.1], [-7.266, -2.098, 7.1], [-3.028, -3.146, 7.1], [-1.211, 4.195, 7.1], [-6.055, -6.293, 7.1], [0.0, 0.0, 7.1], [-7.277, 7.002, 7.0], [-10.305, 3.856, 7.0], [-6.066, 2.807, 7.0], [-4.249, 10.149, 7.0], [-9.094, -0.34, 7.0], [-4.855, -1.388, 7.0], [-3.038, 5.953, 7.0], [-7.882, -4.535, 7.0], [-1.827, 1.758, 7.0], [-5.44, -3.856, 7.0], [-8.467, -7.002, 7.0], [-7.862, 4.535, 7.0], [-2.412, -0.709, 7.0], [-10.889, 1.388, 7.0], [-6.65, 0.34, 7.0], [-4.834, 7.681, 7.0], [-9.678, -2.807, 7.0], [-3.623, 3.486, 7.0]]}, "structure_after_dft": {"cell_A": [[-3.633, 12.586, 0.0], [-9.083, -9.439, 0.0], [0.0, 0.0, 28.918]], "symbols": ["Hf", "S", "S", "Hf", "S", "S", "Hf", "S", "S", "Hf", "S", "S", "Hf", "S", "S", "Hf", "S", "S", "Hf", "S", "S", "Hf", "S", "S", "Hf", "S", "S", "Hf", "S", "S", "Hf", "S", "S", "Hf", "S", "S", "Hf", "S", "S", "Mo", "Mo", "Mo", "Mo", "Mo", "Mo", "Mo", "Mo", "Mo", "Si", "Si", "Si", "Si", "Si", "Si", "Si", "Si", "Si", "Si", "Si", "Si", "Si", "Si", "Si", "Si", "Si", "Si", "Mo", "Mo", "Mo", "Mo", "Mo", "Mo", "Mo", "Mo", "Mo", "Si", "Si", "Si", "Si", "Si", "Si", "Si", "Si", "Si", "Si", "Si", "Si", "Si", "Si", "Si", "Si", "Si", "Si", "Mo", "Mo", "Mo", "Mo", "Mo", "Mo", "Mo", "Mo", "Mo", "Si", "Si", "Si", "Si", "Si", "Si", "Si", "Si", "Si", "Si", "Si", "Si", "Si", "Si", "Si", "Si", "Si", "Si", "Mo", "Mo", "Mo", "Mo", "Mo", "Mo", "Mo", "Mo", "Mo", "Si", "Si", "Si", "Si", "Si", "Si", "Si", "Si", "Si", "Si", "Si", "Si", "Si", "Si", "Si", "Si", "Si", "Si", "Mo", "Mo", "Mo", "Mo", "Mo", "Mo", "Mo", "Mo", "Mo", "Si", "Si", "Si", "Si", "Si", "Si", "Si", "Si", "Si", "Si", "Si", "Si", "Si", "Si", "Si", "Si", "Si", "Si"], "positions_A": [[-12.237, -0.762, 20.528], [-12.279, 1.422, 21.789], [-10.463, 0.158, 18.979], [-14.109, 2.386, 20.291], [-14.003, 4.525, 21.634], [-12.292, 3.365, 18.731], [-15.859, 5.583, 20.301], [-15.764, 7.598, 21.827], [-14.021, 6.707, 18.745], [-10.434, 2.32, 20.31], [-10.453, 4.468, 21.637], [-8.549, 3.251, 18.825], [-12.205, 5.531, 20.186], [-12.181, 7.553, 21.691], [-10.303, 6.565, 18.738], [-13.981, 8.736, 20.368], [-14.028, 10.746, 21.915], [-12.126, 9.828, 18.918], [-8.563, 5.448, 20.273], [-8.63, 7.519, 21.804], [-6.697, 6.568, 18.994], [-10.353, 8.67, 20.363], [-10.394, 10.716, 21.882], [-8.51, 9.734, 19.001], [-12.212, 11.822, 20.508], [-12.292, 13.961, 21.853], [-10.411, 12.862, 19.027], [-4.928, 5.524, 20.544], [-4.968, 7.622, 21.961], [-3.145, 6.6, 19.05], [-6.786, 8.645, 20.522], [-6.739, 10.813, 21.862], [-5.004, 9.657, 18.994], [-8.602, 11.83, 20.491], [-8.519, 13.963, 21.842], [-6.926, 12.917, 18.834], [-10.398, 14.948, 20.479], [-10.469, 17.062, 21.862], [-8.65, 16.107, 18.983], [-2.405, 8.404, 16.098], [-5.453, 5.231, 16.078], [-1.22, 4.161, 16.144], [-8.474, 2.154, 16.116], [-4.2, 1.021, 16.112], [0.026, 0.008, 16.143], [-7.305, -2.113, 16.092], [-3.025, -3.144, 16.078], [-6.084, -6.275, 16.14], [-4.245, 10.142, 16.131], [-7.281, 7.014, 16.174], [-3.046, 5.956, 16.156], [-10.285, 3.88, 16.091], [-6.046, 2.782, 16.113], [-1.823, 1.73, 16.079], [-9.058, -0.298, 16.108], [-4.887, -1.403, 16.112], [-7.907, -4.532, 16.094], [-2.386, -0.728, 16.112], [-5.441, -3.84, 16.113], [-4.831, 7.678, 16.107], [-8.474, -7.0, 16.063], [-7.858, 4.58, 16.096], [-3.641, 3.461, 16.115], [-10.868, 1.404, 16.094], [-6.64, 0.33, 16.317], [-9.713, -2.824, 16.112], [-9.991, 0.524, 13.854], [-3.936, 6.817, 13.854], [-8.78, -3.671, 13.854], [-6.964, 3.671, 13.854], [-2.725, 2.622, 13.854], [-11.202, 4.72, 13.854], [-5.753, -0.524, 13.854], [-1.514, -1.573, 13.854], [-8.175, 7.866, 13.854], [-11.818, 2.282, 13.87], [-5.763, 8.575, 13.87], [-10.607, -1.913, 13.87], [-8.791, 5.429, 13.87], [-4.552, 4.38, 13.87], [-9.396, -6.108, 13.87], [-7.58, 1.234, 13.87], [-3.341, 0.185, 13.87], [-6.369, -2.962, 13.87], [-0.898, 0.864, 13.87], [-3.926, -2.282, 13.87], [-3.32, 9.255, 13.87], [-6.953, -5.429, 13.87], [-6.348, 6.108, 13.87], [-2.109, 5.059, 13.87], [-9.376, 2.962, 13.87], [-5.137, 1.913, 13.87], [-8.164, -1.234, 13.87], [-8.478, 2.098, 11.583], [-2.422, 8.391, 11.583], [-7.266, -2.098, 11.583], [-5.45, 5.244, 11.583], [-1.211, 4.195, 11.583], [-6.055, -6.293, 11.583], [-4.239, 1.049, 11.583], [0.0, 0.0, 11.583], [-3.028, -3.146, 11.583], [-10.305, 3.856, 11.569], [-4.249, 10.149, 11.569], [-9.094, -0.34, 11.569], [-7.277, 7.002, 11.569], [-3.038, 5.953, 11.569], [-7.882, -4.535, 11.569], [-6.066, 2.807, 11.569], [-1.827, 1.758, 11.569], [-4.855, -1.388, 11.569], [-8.467, -7.002, 11.569], [-2.412, -0.709, 11.569], [-10.889, 1.388, 11.569], [-5.44, -3.856, 11.569], [-4.834, 7.681, 11.569], [-9.678, -2.807, 11.569], [-7.862, 4.535, 11.569], [-3.623, 3.486, 11.569], [-6.65, 0.34, 11.569], [-6.964, 3.671, 9.309], [-9.991, 0.524, 9.309], [-5.753, -0.524, 9.309], [-3.936, 6.817, 9.309], [-8.78, -3.671, 9.309], [-4.542, -4.72, 9.309], [-2.725, 2.622, 9.309], [-7.569, -7.866, 9.309], [-1.514, -1.573, 9.309], [-8.791, 5.429, 9.272], [-11.818, 2.282, 9.272], [-7.58, 1.234, 9.272], [-5.763, 8.575, 9.272], [-10.607, -1.913, 9.272], [-6.369, -2.962, 9.272], [-4.552, 4.38, 9.272], [-9.396, -6.108, 9.272], [-3.341, 0.185, 9.272], [-6.953, -5.429, 9.272], [-0.898, 0.864, 9.272], [-9.376, 2.962, 9.272], [-3.926, -2.282, 9.272], [-3.32, 9.255, 9.272], [-8.164, -1.234, 9.272], [-6.348, 6.108, 9.272], [-2.109, 5.059, 9.272], [-5.137, 1.913, 9.272], [-5.45, 5.244, 7.078], [-8.478, 2.098, 7.078], [-4.239, 1.049, 7.078], [-2.422, 8.391, 7.078], [-7.266, -2.098, 7.078], [-3.028, -3.146, 7.078], [-1.211, 4.195, 7.078], [-6.055, -6.293, 7.078], [0.0, 0.0, 7.078], [-7.277, 7.002, 7.006], [-10.305, 3.856, 7.006], [-6.066, 2.807, 7.006], [-4.249, 10.149, 7.006], [-9.094, -0.34, 7.006], [-4.855, -1.388, 7.006], [-3.038, 5.953, 7.006], [-7.882, -4.535, 7.006], [-1.827, 1.758, 7.006], [-5.44, -3.856, 7.006], [-8.467, -7.002, 7.006], [-7.862, 4.535, 7.006], [-2.412, -0.709, 7.006], [-10.889, 1.388, 7.006], [-6.65, 0.34, 7.006], [-4.834, 7.681, 7.006], [-9.678, -2.807, 7.006], [-3.623, 3.486, 7.006]]}}], "notes_on_the_results": {"known_limit": "For monolayer HfS₂ on MoSi₂(110), the barriers depend on where in the sheet its HSE06 edges are lined up. If r²SCAN+rVV10's potential is read at the face that is away from the contact, in place of the innermost atoms, the electron barrier is about 0.15 eV lower, and the hole barrier as much higher, which is 8% of the sheet's gap. Which reading is the better is untested here, so that is an uncertainty, and not a correction. Both come from the same runs of our DFT code, and differ because the contact doesn't shift the potential evenly through the sheet.", "notes": ["in the slab's own method the sheet's conduction edge lies at +0.09 eV from the Fermi level, so with 0.1 eV of smearing electrons enter that band and hold the Fermi level there; the electron barrier uses HSE06's edge with its spin–orbit shift, which lies at +0.19 eV from that one", "some of the sheet's atoms lie about a bond's length from the contact's, so mixed states may lie in its gap"]}, "run_times": ["starting structure from the learned potential PET-MAD, 2 runs (147 to 174 atoms): 102 to 127 s each on 16 vCPUs (AMD EPYC).", "r²SCAN+rVV10 relaxation in our DFT code, 2 runs (147 to 174 atoms): 336 to 556 s each on 60 vCPUs (AMD EPYC, Intel Xeon).", "r²SCAN+rVV10 single point in our DFT code, 2 runs (147 to 174 atoms): 266 to 442 s each on 60 vCPUs (Intel Xeon).", "r²SCAN+rVV10 single points on the whole and its two parts in our DFT code, 2 runs (147 to 174 atoms): 224 to 356 s each on 60 vCPUs (Intel Xeon)."]}